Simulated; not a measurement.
{"formula": "Sr2ZnSbO6", "space_group": "R-3", "property": "Bader charges", "method": {"name": "r²SCAN, with Bader's analysis of the density", "program": "our DFT code", "known_error": "In our tests on over 100 crystals, our DFT code's and VASP's mean charges of an element differed by 0.01 e in the median, and by about 0.3 e at most, in perchlorates, where our DFT code's match a calculation with all the electrons."}, "notes": ["A Bader charge is not an oxidation state: in a salt it's usually smaller, and in an alloy it also counts how the atoms share the space.", "Our own script averages the atoms' charges, and gives any maximum of the density on a bond between two like atoms of a non-metal or metalloid to those atoms.", "Electrons between the atoms, as in an electride, count as an atom's unless the density has a maximum there.", "The values leave out spin–orbit coupling.", "The remaining notes are on the crystal's structure and ground state.", "r²SCAN can give a metal moments that are too large, or that the real one lacks, and can choose the wrong order."], "caution": "The crystal's structure or ground state is in some doubt; see the notes after the results.", "values": {"mean_charges_e": {"Sr": 1.64, "Zn": 1.48, "Sb": 3.03, "O": -1.3}, "mean_basin_volumes_Å3": {"Sr": 15.9, "Zn": 8.0, "Sb": 8.6, "O": 13.1}}, "structure": {"cell": {"a": 5.678, "c": 13.643}, "sites": [["Sr", "6c", 0, 0, 0.2491], ["Zn", "3a", 0, 0, 0], ["Sb", "3b", 0, 0, 0.5], ["O", "18f", 0.0068, 0.4557, 0.2485]], "relaxed_in": "r²SCAN", "starting_structure": "a calculated one from the Alexandria database"}, "ground_state": {"method": "r²SCAN", "program": "our DFT code", "energy_above_hull_meV_per_atom": 66, "magnetic_order": "ferromagnetic"}, "notes_on_the_results": {"notes": ["The remaining notes are on the crystal's structure and ground state.", "The crystal's relaxation began in space group P-1 with 10 atoms in the primitive cell, and ended within 0.03 Å of the higher symmetry of space group R-3.", "The crystal's carriers and moments are those of holes in its anions' p bands. A functional without exact exchange spreads such holes too far, and so can a hybrid on the same symmetric structure. A real crystal would probably trap them, on single anions or in bonds between two, and not be a magnetic metal."]}, "run_times": {"this_property": ["Our DFT code, r²SCAN single point with Bader charges (10 atoms, 9×9×9 k-mesh, spin-polarised): 62 s on 16 vCPUs (Intel Xeon)."]}}